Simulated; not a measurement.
{"fragment": "OH", "formula": "HO", "covered_by": "O*, 14 in the cell, or 13.0 a nm²", "face": "RuAl(100)", "about": "Part of a network of reactions for the thermal atomic layer deposition of RuAl on itself. The slab was cut from the crystal at rev-vdW-DF2's lattice (a = 2.993 Å), and is 8.8 Å thick, with its lowest 57% of atoms held and Al outermost. In rev-vdW-DF2 it had the lowest surface energy of 8 endings of 5 low-index faces that aren't polar, each in its smallest cell, at chemical potentials midway between those of the film's equilibria with its two neighbouring solids. In rev-vdW-DF2's tests of this slab with Cl, CO and an adatom, a finer k-mesh than the energies' moved an energy of adsorption by up to 0.02 eV (0.9%), a wider cell (where the site was the same) by 0.02 eV (0.9%), and more held layers by 0.02 eV (1.2%), where the percentages are of those energies' mean size.", "method": "Plane-wave PAW DFT in our DFT code. rev-vdW-DF2 made the structures and vibrations, from starts that learned potentials proposed, and r²SCAN+rVV10, optB88-vdW and RPBE are single points on those structures. optB88-vdW is close kin to rev-vdW-DF2, so their agreement shows little. RPBE has no dispersion, so it binds large fragments too weakly, to the slab and to each other. A star marks what is adsorbed. Energies are electronic, with no zero-point energy unless they say so. PET-MAD ran with D3 dispersion. The slab is Al48Ru36, with its lowest 48 atoms held, in a cell of 1.07 nm² by 25 Å, with a dipole correction. Its k-mesh is 2×2 shifted for structures and 3×3 for energies, which are extrapolated from a Gaussian smearing of 0.2 eV. Each energy had a search for lower electronic states. rev-vdW-DF2's also tested for a magnet, and the other methods have spin only where it found one. In a bond or a structure the slab's atoms are marked (s) and the layer's (l), and z is from the slab's highest atom under the layer alone. Atoms count as bonded within 1.22 times the sum of their covalent radii plus 0.1 Å, and hollows of different stacking aren't told apart. Wavenumbers are with the slab held still, so by the reduced mass the stretch of a bond to one of its atoms is too low, by up to about half where that atom is much the lighter. The layer is held still too, so the stretch of a heavy atom's bond to one of its light atoms can be several times too low. The layer's copies are spectators, and whatever the equation names is added to them. Every structure has that same count, which stay whole on the slab but are arranged anew, and its energy is taken against the layer alone, as its own search arranged it, which needn't be the lowest way. What is added can squeeze the spectators into the rest of a small cell, which can cost more than on a wide face at this coverage. Only a metal atom that is added, bare or in a complex, may bond to spectators, and not if one of its ligands is their like. Any other bond to one counts as another species, and so as another step. Whether such a layer would form, or last at a process's temperature, isn't tested here.", "the_layer_alone_in_rev-vdW-DF2": {"copies_by_their_bonds": {"O to 3 Al": 7, "O to 2 Al": 3, "O to 3 Al and 1 Ru": 3, "O to 2 Al and 1 Ru": 1}, "it_rebuilds_the_face": "It moves atoms of the slab by up to about 1.5 Å."}, "known_errors": ["Against 9 binding energies of H, O and small molecules on Ru, Rh and Ir, derived from measurements, the mean absolute error was 0.33 eV (29% of the mean size) in rev-vdW-DF2, 0.49 (43%) in r²SCAN+rVV10, 0.33 (29%) in optB88-vdW and 0.29 (25%) in RPBE. In rev-vdW-DF2, all of them were too strong. RPBE's error is mostly that of NH₃ and two alkanes, which it binds too weakly or not at all. In rev-vdW-DF2, 7 differences between them of over 0.2 eV (0.61 on average) were 25% off, and 100% had the right sign. So rev-vdW-DF2 missed our pass mark (0.2 eV and 25%, with differences under 50% off and 85% right in sign). Trends between faces are barely tested. No measured case had a halogen, a precursor or a large ligand, or was on Mo or a compound.", "That check is of clean faces. Among spectators only two values were checked, water's binding among O on Ru and CO's barrier to burning among O on Rh (with 0.44 of a layer, against the measured 0.5), and the mean absolute error was 0.18 eV (20% of the mean size) in rev-vdW-DF2, 0.33 (37%) in r²SCAN+rVV10, 0.18 (21%) in optB88-vdW and 0.27 (30%) in RPBE. These are too few for a pass.", "A lower arrangement may exist. A fragment that is no step's reactant has seldom had such a start.", "Of 161 random states and tops on covered faces, a search twice as long from another seed found one lower by over 0.1 eV for 29 (18%), by 1.12 eV at most, and only a higher one for 25. It found one for 1 of the 2 that had none.", "In 14 random cases with no spin in the narrower cells, VASP's r²SCAN+rVV10 gave the saddles' heights over their two ends within 0.008 eV of this program's on average (1.0% of their mean size), and 0.04 eV at worst."], "search": "The learned potential PET-MAD relaxed 124 starts, and then 64 changes to the lowest. Some were set aside, as two spectators came within bonding distance (17 starts); one of the slab's atoms left its site (11 starts); it bonded to a spectator (6 starts). Another learned potential relaxed the lowest again. DFT relaxed 4 of the proposed structures.", "reaction": "H2O(g) → OH* + 0.5 H2(g)", "its_energy_eV": {"covered": {"rev-vdW-DF2": -2.58, "r²SCAN+rVV10": -3.39, "optB88-vdW": -2.55, "RPBE": -1.91, "range": "1.48 eV, 57% of their mean size (0.84 eV without RPBE)", "signs": "agree"}, "clean": {"rev-vdW-DF2": -1.37, "r²SCAN+rVV10": -1.34, "optB88-vdW": -1.47, "RPBE": -1.06}}, "rise_from_the_clean_face_eV": {"rev-vdW-DF2": -1.22, "r²SCAN+rVV10": -2.05, "optB88-vdW": -1.07, "RPBE": -0.85, "range": "1.20 eV, 92% of their mean size (0.98 eV without RPBE)", "signs": "agree"}, "in_rev-vdW-DF2": {"bonded": "O to 2 Al", "bonded_on_the_clean_face": "O to 2 Al", "bonds_to_the_slab_Å": {"O1–Al(s)": [1.82, 1.83]}, "own_bonds_Å": {"O1–H2": 0.97}, "bader_charge_e": -0.85, "bader_charges_e": {"O1": -1.44, "H2": 0.59}, "work_function_eV": {"the_layer_alone": 4.83, "with_it": 4.94}, "wavenumbers_cm-1": "262 412 494 564 923 3691", "to_the_nearest_spectators_Å": ["O1–O(l) 2.67", "O1–O(l) 2.69", "O1–O(l) 2.71"], "structure_Å": "O1 0.00 0.00 1.16; H2 -0.61 0.33 1.84; Al(s) 0.88 1.31 0.26; Al(s) -0.79 -1.29 0.12; O(l) 2.39 0.15 -0.02; O(l) -2.45 -0.06 0.04; O(l) 0.85 -2.28 -0.04"}, "notes_on_the_results": {"doubts": ["OH*, with the layer, moves an atom of the slab by about 2.04 Å, so it doesn't simply lie on the face as that was cut.", "In rev-vdW-DF2 1 of 4 starts of OH* didn't stay as they were. The lowest of those moved an atom of the surface by 2.2 Å, 0.02 eV above the given state."]}, "run_times": ["a search for a fragment's layers with the learned potential PET-MAD (109 atoms): 3,048 s on 16 vCPUs (AMD EPYC).", "anneals by molecular dynamics, and relaxations with a learned potential, and not DFT (98 atoms): 99 s on one shared H100.", "relaxations with a learned potential, and not DFT, 2 runs (98 to 100 atoms): 1 to 2 s each on one shared H100.", "rev-vdW-DF2 relaxation of a slab in our DFT code, 9 runs (98 to 100 atoms): 57 to 205 s each on 16 vCPUs (AMD EPYC, Intel Xeon).", "rev-vdW-DF2 single point on a slab in our DFT code, with a search for lower electronic states, 3 runs (98 to 100 atoms): 30 to 657 s each on 16 vCPUs (AMD EPYC, Intel Xeon).", "a search for a fragment's poses with the learned potential PET-MAD (86 atoms): 77 s on 16 vCPUs (AMD EPYC).", "a search for a fragment's poses among spectators with the learned potential PET-MAD (100 atoms): 806 s on 16 vCPUs (AMD EPYC).", "r²SCAN+rVV10 single point on a slab in our DFT code, with a search for lower electronic states, 2 runs (98 to 100 atoms): 113 to 280 s each on 16 vCPUs (AMD EPYC, Intel Xeon).", "optB88-vdW single point on a slab in our DFT code, with a search for lower electronic states, 2 runs (98 to 100 atoms): 39 to 94 s each on 16 vCPUs (AMD EPYC, Intel Xeon).", "RPBE single point on a slab in our DFT code, with a search for lower electronic states, 2 runs (98 to 100 atoms): 30 to 48 s each on 16 vCPUs (AMD EPYC, Intel Xeon).", "rev-vdW-DF2 force constants of an adsorbate by finite differences in our DFT code (100 atoms): 227 s on 16 vCPUs (AMD EPYC)."]}